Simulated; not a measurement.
{"formula": "La5Si3", "space_group": "I4/mcm", "property": "relaxed structure and ground state", "method": {"name": "PBE0", "program": "dft", "in_general": "The crystal is relaxed with density functional theory in a plane-wave PAW code, using PBE0, a hybrid functional with a quarter of exact exchange, with spin. DFT starts from a learned potential's guess (PET-MAD or PET-OMat) where that lies near the starting structure, and from the starting structure too where the guess goes far. A few collinear magnetic orders are tried wherever a moment survives, and the relaxation keeps the starting symmetry unless such an order lowers it. All this is at 0 K, for perfectly ordered crystals, without zero-point energy, spin–orbit coupling, a Hubbard U or long-range dispersion forces. Here r²SCAN relaxes each crystal first and searches its magnetic orders. PBE0 then relaxes it again on a coarser k-mesh, and its energy is corrected to the usual mesh by the change that r²SCAN shows between the two. In HSE06, where we tested it, that leaves an error of about 2 meV per atom in an insulator, and up to 20 in a metal. Where both functionals give a crystal no moments and a gap of over 0.15 eV, and r²SCAN shows that the coarser mesh displaces its structure, that is corrected in the same way."}, "notes": ["PBE0 began from r²SCAN's result, and ran on a coarser k-mesh. Its energy is corrected to the usual mesh by the change that r²SCAN shows between the two, which in a metal leaves it uncertain by 5 to 20 meV per atom."], "structure": {"cell": {"a": 8.021, "c": 13.936}, "sites": [["La", "4c", 0, 0, 0], ["La", "16l", 0.1811, 0.6811, 0.1471], ["Si", "4a", 0, 0, 0.25], ["Si", "8h", 0.3878, 0.8878, 0]], "relaxed_in": "PBE0", "starting_structure": "a measured one from the Crystallography Open Database", "before_relaxation": {"space_group": "I4/mcm", "cell": {"a": 7.976, "c": 14.107}, "sites": [["La", "4c", 0, 0, 0], ["La", "16l", 0.1769, 0.6769, 0.1466], ["Si", "4a", 0, 0, 0.25], ["Si", "8h", 0.3865, 0.8865, 0]]}}, "values": {"volume_Å3_per_atom": 28.02, "density_g_per_cm3": 5.77, "formation_energy_eV_per_atom": -0.702, "band_gap_eV": 0.0, "magnetic_order": "none"}, "measured": ["Measured at an unlisted temperature: a = 7.976 Å and c = 14.107 Å (Gout et al., Journal of Alloys and Compounds 338, 153, 2002; COD 1531377). The relaxed volume is 0.1% smaller. In the measured cell, the relaxed fractional coordinates put every atom within 0.05 Å of its measured place."], "notes_on_the_results": {"notes": ["Relaxed La₅Si₃: space group I4/mcm, 16 atoms in the primitive cell, 28.02 Å³ per atom, 5.77 g/cm³", "Neighbours: La1 has 6 Si (4 at 3.24 and 2 at 3.48 Å) and 8 La at 3.59 Å. La2 has 5 Si (1 at 3.12, 2 at 3.17 and 2 at 3.27 Å) and 3 La (1 at 3.27 and 2 at 3.59 Å). Si1 has 10 La (8 at 3.27 and 2 at 3.48 Å). Si2 has 1 Si at 2.54 Å and 8 La (2 at 3.12, 4 at 3.17 and 2 at 3.24 Å).", "Formation energy: −0.702 eV per atom, from double hcp La (space group P6_3/mmc) and Si (space group Fd-3m).", "Magnetism: no moments. r²SCAN gives moments, which didn't survive in PBE0. Weak ones can be lost as a run starts, so that isn't certain.", "r²SCAN had relaxed the crystal to 28.32 Å³ per atom.", "Band gap (PBE0): none, so it is a metal."]}, "run_times": {"this_calculation": ["r²SCAN single point, 6 runs (16 atoms): from 8 s (16 k-points) to 29 s (72 k-points, spin-polarised, light settings) on 4 vCPUs (AMD EPYC), summing to 2.1 min.", "r²SCAN single point, 9 runs (spin-polarised): from 17 s (16 atoms, 108 k-points, light settings) to 96 s (32 atoms, 64 k-points, light settings) on 16 vCPUs, summing to 5.0 min.", "r²SCAN relaxation, 2 runs (spin-polarised): 38 s (16 atoms, 5×5×5 k-mesh, 5 steps) and 80 s (32 atoms, 75 k-points, 4 steps) on 16 vCPUs.", "r²SCAN single point (16 atoms, 75 k-points, spin-polarised, light settings): 17 s on 16 vCPUs (AMD EPYC).", "PBE0 single point, 2 runs (16 atoms, 16 k-points, spin-polarised): 3.4 to 4.7 min each on 16 vCPUs (AMD EPYC).", "PBE0 single point (32 atoms, 8 k-points, spin-polarised): 7.8 min on 32 vCPUs (AMD EPYC).", "PBE0 relaxation, 2 runs (16 atoms, 16 k-points, spin-polarised, 5 steps): 11 to 14 min each on 16 vCPUs (Intel Xeon).", "Together these used 15 vCPU-hours."]}}